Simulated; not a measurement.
{"formula": "YAl3", "space_group": "R-3m", "property": "surface energy and work function", "of": {"face": "(1 0 -1 1)", "termination": "half a plane of YAl, with Y at 1.13 Å beneath it as cut"}, "method": {"name": "r²SCAN on a slab", "program": "dft", "known_error": "In our r²SCAN tests, work functions were 0.2 eV too low on average and up to 0.7 (37 faces of 16 crystals), and five elements' mean surface energies within 21% of measurement; compounds' are untested."}, "notes": ["The surface stress is rough: in our test on one face of a metal, it went from 0.8 to 1.9 N/m with the mesh and the thickness.", "The cut leaves half of one plane on each side, and a face that ends in a whole plane can have very different values.", "The cut breaks 26.8 Y–Al (3.02 to 3.11 Å) and 8.9 Al–Al (2.86 to 3.10 Å) bonds per nm², for the two new faces together.", "The slab is bare and stoichiometric. A learned potential (PET-OMat) chose its cut and starting positions, from which r²SCAN relaxed it. A reconstruction may have been missed, and no other thickness was tried.", "The remaining notes are on the crystal's structure and ground state.", "A real form can lie above another if it is made at high pressure or temperature. DFT can also misrank two forms, as r²SCAN puts rutile above anatase, and hcp Co above bcc."], "caution": "The crystal's structure or ground state is in some doubt; see the notes after the results.", "structure": {"cell": {"a": 6.199, "c": 20.994}, "sites": [["Y", "3a", 0, 0, 0], ["Y", "6c", 0, 0, 0.2173], ["Al", "9e", 0.5, 0, 0], ["Al", "18h", 0.1448, 0.8552, 0.5566]], "relaxed_in": "r²SCAN", "starting_structure": "a calculated one from the Materials Project", "slab": {"atoms": 48, "thickness_A": 10.4, "surface_cell": {"a": 6.2, "b": 14.45, "gamma": 90.0}}}, "values": {"surface_energy_J_per_m2": 1.26, "work_function_eV": 3.4, "tensile_surface_stress_averaged_over_directions_N_per_m": 1.4, "outer_atoms_move_out_from_slab_middle_A": {"Al": -0.36, "Y": -0.11}}, "ground_state": {"method": "r²SCAN", "program": "dft", "energy_above_hull_meV_per_atom": 8, "magnetic_order": "none"}, "notes_on_the_results": {"notes": ["Another cut of this face gives 1.28 J/m², as the mean of its two sides.", "The remaining notes are on the crystal's structure and ground state.", "The crystal lies 8 meV per atom above another structure of this formula, one from the Materials Project in space group P6_3/mmc."]}, "run_times": {"this_property": ["The learned potential PET-OMat, first guess at the structure, which DFT may not use (12 atoms): 8 s on 4 vCPUs (Intel Xeon).", "The learned potential PET-OMat, screening and relaxations of candidate slabs, 3 runs (at most 112 atoms): from 72 s (1 face) to 3.4 min (12 faces) on 16 vCPUs (AMD EPYC), summing to 6.0 min.", "r²SCAN relaxation in a fixed cell (24 atoms, 36 k-points, cell with vacuum, 5 steps): 34 s on 4 vCPUs (AMD EPYC).", "r²SCAN relaxation in a fixed cell, 3 runs (cell with vacuum): from 32 s (24 atoms, 36 k-points, 4 steps) to 55 s (48 atoms, 18 k-points, 6 steps) on 16 vCPUs, summing to 2.1 min.", "r²SCAN single point, 6 runs: from 32 s (24 atoms, 81 k-points, cell with vacuum) to 3.7 min (24 atoms, 468 k-points) on 4 vCPUs (Intel Xeon 6975P-C), summing to 11 min.", "r²SCAN single point, 2 runs: 30 s (24 atoms, 81 k-points, cell with vacuum) and 38 s (12 atoms, 1,053 k-points) on 16 vCPUs (Intel Xeon).", "Together these used 3.2 vCPU-hours.", "These runs were for 4 cuts of its faces together."]}}